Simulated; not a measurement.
{"formula": "BaCuSF", "space_group": "P4/nmm", "property": "electronic permittivity and Born charges", "method": {"name": "HSE06 perturbation theory, with the ions held, on the structure from r²SCAN", "program": "dft", "known_error": "In our tests of HSE06 on 19 crystals without moments, the electronic permittivity was typically 2% from the measured one, and at worst 35% too low."}, "notes": ["The indices and the reflectance, at normal incidence, hold well below the gap and above the vibrations, and the polarisability is by Clausius and Mossotti's relation. A single permittivity is a mean over directions, and the single index and the reflectance follow from the mean electronic permittivity. The principal indices are listed lowest first, and the birefringence is their spread.", "Tensors have x along a and y in the plane of a and b, and a Born tensor is that of the atom at its site's listed position, with a row for each direction of the field.", "The structure's stability wasn't tested in HSE06.", "The remaining notes are on the crystal's structure and ground state.", "r²SCAN puts Cu's and Ag's filled d levels too high, so such a compound's gap is typically 0.6 to 1.1 eV too narrow, and can close."], "values": {"electronic_permittivity": 4.65, "refractive_index": 2.16, "principal_refractive_indices": [1.966, 2.245, 2.245], "birefringence": 0.278, "reflectance_below_the_gap": 0.134, "electronic_polarisability_Å3_per_formula_unit": 9.95, "electronic_permittivity_tensor": [[5.04, 0, 0], [0, 5.04, 0], [0, 0, 3.87]], "born_charges_e": [{"site": "Ba", "mean": 2.95, "tensor": [[2.7, 0, 0], [0, 2.7, 0], [0, 0, 3.43]]}, {"site": "Cu", "mean": 0.79, "tensor": [[1.07, 0, 0], [0, 1.07, 0], [0, 0, 0.25]]}, {"site": "S", "mean": -2.09, "tensor": [[-2.44, 0, 0], [0, -2.44, 0], [0, 0, -1.4]]}, {"site": "F", "mean": -1.65, "tensor": [[-1.33, 0, 0], [0, -1.33, 0], [0, 0, -2.27]]}]}, "structure": {"origin_choice": 2, "cell": {"a": 4.091, "c": 9.074}, "sites": [["Ba", "2c", 0.25, 0.25, 0.3209], ["Cu", "2a", 0.75, 0.25, 0], ["S", "2c", 0.25, 0.25, 0.8568], ["F", "2b", 0.75, 0.25, 0.5]], "relaxed_in": "r²SCAN", "starting_structure": "a calculated one from the Materials Project"}, "ground_state": {"method": "r²SCAN", "program": "dft", "energy_above_hull_meV_per_atom": 0, "magnetic_order": "none"}, "run_times": {"this_property": ["HSE06 single point (8 atoms, 32 k-points): 9 s on 16 vCPUs (AMD EPYC).", "HSE06 DFPT permittivity and Born charges with their ground state (8 atoms, 32 k-points, 128-point k-mesh for the field's response in a reduced basis, 18-point k-mesh for the exact exchange in that response): 6.8 min on 16 vCPUs (AMD EPYC).", "Together these used 1.8 vCPU-hours."]}}